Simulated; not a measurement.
{"conductor": "Ru (hcp)", "boundary": "Σ7 (21-30)[0001] symmetric tilt boundary", "disorientation_deg": 21.8, "guest": "Si", "series": ["The resistance that guests add to the Σ7 (21-30)[0001] symmetric tilt boundary of Ru (hcp)", "The resistance that Si adds to conductors' grain boundaries"], "method": "Landauer transmission at zero bias between two semi-infinite perfect crystals, from plane-wave PAW DFT in our DFT code, in r²SCAN, PBEsol and LAK (the meta-GGA of Lebeda, Aschebrock and Kümmel), all on one structure. The junction's potential comes from a slab of 109 atoms, with about 15 Å or more of each crystal, k-points that span 38 Å or more, a Gaussian smearing of 0.1 eV and no search for lower electronic states. Each crystal's potential comes from a bulk run of its own. The plane waves fade out smoothly around 450 eV in r²SCAN, 360 eV in PBEsol and 570 eV in LAK. The conductance per area, G, is averaged over the electrons' energies at 300 K, with the atoms at rest, and is summed over 820 inequivalent k-points in r²SCAN, which the program refined. With G₁ and G₂ the perfect crystals' ballistic conductances, the specific resistance is 1/G − (1/G₁ + 1/G₂)/2, a formula that takes the arriving electrons' directions to be randomised. 1 fΩ m² is 10⁻¹⁵ Ω m². Those sizes and methods are of the cell with 3.28 guests per nm². The clean boundary has the same cutoffs, in its own repeat.", "structure_found_by": "The clean boundary is flat, ordered and at 0 K. 1,330 trials on interatomic potentials, ranked by the learned potential PET-MAD, proposed its forms. r²SCAN relaxed the best in a periodic bicrystal, whose boundaries are about 12 Å apart, and this is the lowest that ended soundly, or the simplest that ties with it. It was then set between two perfect crystals at r²SCAN's lattice, which were held at the offset of that bicrystal's grains, and r²SCAN relaxed the 18 Å between them again, in a slab with about 7 Å or more of each. At 1.64 guests per nm², a learned potential proposed the guest's sites, r²SCAN relaxed 7 of them, and the lowest sound one was taken. Each denser cell starts from that site in a smaller repeat, with no new search, so it needn't be the lowest form at its coverage, and whether it would form wasn't calculated. Every cell was relaxed as a bicrystal with guests at one of its two boundaries, whose grains could part and slide, and then between perfect crystals as the clean one was. The guests are an ordered array, and not a random one. The dilute guest had no moment over 0.1 μB, so no cell has spin.", "tests": "On 15 ordered grain boundaries in 11 conductors, 25 Å of each crystal in the slab changed the resistance by at most 0.5%. Relaxing a region about 10 Å thicker around each of those boundaries changed its resistance by at most 2%. As a second code, SIESTA with TBtrans repeated 200 of our smaller ordered boundaries in PBEsol, on the same structures and by the same formula. Of those, 95 had a guest, and 183 were drawn at random. It gave no result on 2 more. Our DFT code's whole resistance differed from SIESTA's by a median 1.3%, and by at most 20%. In seven null tests, in which the guest was the host's own atom in a shaken supercell, the resistance came within 1.5% of the clean boundary's, and our margin for a real change is twice that. Without the refined run, what the guests add in the main method moved by a median 0.2% of the clean boundary's resistance, and by at most 3%, in 51 cells of 19 cases. A null test at copper's coherent twin was then 3.6% off, so without that run the margin is 7% at a boundary that reflects under a tenth.", "lab_check": "We found no usable measurement of what a known amount of an impurity adds to a boundary's resistance. On elemental metals' clean boundaries this method missed its lab check, as in earlier studies, since real polycrystals resisted up to several times as much.", "the_dilute_site": {"about": "In r²SCAN, PBEsol and RPBE, on r²SCAN's structures, scaled to each method's lattice, at a fixed length and at 0 K. A negative energy favours the boundary over the guest's lowest site in the bulk. In 20 tests, twice the area moved such an energy by about 0.04 eV on average (3 to 6% of the mean size), and by 0.2 eV at most. The lab check above isn't of these energies.", "sort": "in place of Ru", "distance_from_the_boundary's_plane_A": 0.71, "segregation_energy_eV": {"r²SCAN": -1.37, "PBEsol": -1.42, "RPBE": -1.31}}, "by_coverage": [{"guests_per_nm2": 1.64, "guests'_spacing_along_their_rows_and_between_those_A": [8.3, 7.3], "doubts": ["Some of these results are doubtful; see the notes after them."], "results": {"r²SCAN": {"specific_resistance_fOhm_m2": 0.687, "conductance_per_fOhm_m2": 0.7308, "perfect_crystal's_ballistic_conductance_per_fOhm_m2": 1.47, "percent_of_channels_reflected": 50.2, "program's_estimate_of_the_k_sum's_error_in_the_conductance_percent": 0.8}, "PBEsol": {"specific_resistance_fOhm_m2": 0.689, "conductance_per_fOhm_m2": 0.7278, "perfect_crystal's_ballistic_conductance_per_fOhm_m2": 1.46, "percent_of_channels_reflected": 50.1, "program's_estimate_of_the_k_sum's_error_in_the_conductance_percent": 0.9}, "LAK": {"specific_resistance_fOhm_m2": 0.692, "conductance_per_fOhm_m2": 0.7282, "perfect_crystal's_ballistic_conductance_per_fOhm_m2": 1.47, "percent_of_channels_reflected": 50.4, "program's_estimate_of_the_k_sum's_error_in_the_conductance_percent": 0.8}}, "clean_boundary's_specific_resistance_fOhm_m2": {"r²SCAN": 0.576, "PBEsol": 0.579, "LAK": 0.579}, "added_resistance_fOhm_m2": {"r²SCAN": 0.111, "PBEsol": 0.109, "LAK": 0.114}, "added_as_percent_of_the_clean": {"r²SCAN": 19, "PBEsol": 19, "LAK": 20}, "agreement": "All 3 methods with a value have it raise the resistance, by 19% to 20%.", "in_r²SCAN": {"guest's_neighbours_within_1.25_times_its_shortest_bonds_A": {"Ru": [2.34, 2.36, 2.54, 2.54, 2.57, 2.57, 2.58, 2.58, 2.59]}, "widening_over_the_clean_boundary_A": -0.09, "grains'_slide_from_the_start_A": 0.41, "largest_change_in_a_distance_under_3.5_A_from_the_start_A": 0.39, "guest's_Bader_charge_e": 0.61}, "notes_on_the_results": {"doubts": ["From its start at the searched site the grains slid by 0.4 Å, and neighbours' distances changed by up to 0.4 Å. So the boundary has changed its form, and the added resistance includes that.", "In r²SCAN and PBEsol and LAK this cell or the clean one lacks the second, refined self-consistent run, so their difference is less sure."]}}, {"guests_per_nm2": 3.28, "guests'_spacing_along_their_rows_and_between_those_A": [4.3, 7.2], "doubts": ["Some of these results are doubtful; see the notes after them."], "results": {"r²SCAN": {"specific_resistance_fOhm_m2": 0.798, "conductance_per_fOhm_m2": 0.6756, "perfect_crystal's_ballistic_conductance_per_fOhm_m2": 1.47, "percent_of_channels_reflected": 53.9, "program's_estimate_of_the_k_sum's_error_in_the_conductance_percent": 0.8}, "PBEsol": {"specific_resistance_fOhm_m2": 0.79, "conductance_per_fOhm_m2": 0.6775, "perfect_crystal's_ballistic_conductance_per_fOhm_m2": 1.46, "percent_of_channels_reflected": 53.5, "program's_estimate_of_the_k_sum's_error_in_the_conductance_percent": 0.8}, "LAK": {"specific_resistance_fOhm_m2": 0.817, "conductance_per_fOhm_m2": 0.6668, "perfect_crystal's_ballistic_conductance_per_fOhm_m2": 1.47, "percent_of_channels_reflected": 54.5, "program's_estimate_of_the_k_sum's_error_in_the_conductance_percent": 0.8}}, "clean_boundary's_specific_resistance_fOhm_m2": {"r²SCAN": 0.576, "PBEsol": 0.579, "LAK": 0.579}, "added_resistance_fOhm_m2": {"r²SCAN": 0.222, "PBEsol": 0.211, "LAK": 0.239}, "added_as_percent_of_the_clean": {"r²SCAN": 39, "PBEsol": 36, "LAK": 41}, "agreement": "All 3 methods with a value have it raise the resistance, by 36% to 41%.", "in_r²SCAN": {"guest's_neighbours_within_1.25_times_its_shortest_bonds_A": {"Ru": [2.33, 2.33, 2.49, 2.53, 2.53, 2.53, 2.53, 2.61, 2.62]}, "widening_over_the_clean_boundary_A": -0.17, "grains'_slide_from_the_start_A": 0.41, "largest_change_in_a_distance_under_3.5_A_from_the_start_A": 0.29, "guest's_Bader_charge_e": 0.66}, "notes_on_the_results": {"doubts": ["From its start at the searched site the grains slid by 0.4 Å, and neighbours' distances changed by up to 0.3 Å. So the boundary has changed its form, and the added resistance includes that.", "In r²SCAN and PBEsol and LAK this cell or the clean one lacks the second, refined self-consistent run, so their difference is less sure."]}}], "the_boundary": {"about": "In r²SCAN, for the clean boundary in the periodic bicrystal. A bond joins atoms within 3.24 Å. An atom is disturbed if its neighbours lie, as a root mean square, over a tenth of the shortest bond from their places in either grain.", "lattice_constants_A": [2.704, 2.704, 4.262], "energy_J_m2": 1.841, "excess_volume_A3_per_A2": 0.29, "repeat's_area_A2": 30.5, "the_boundary's_plane_is": "no mirror or glide plane", "disturbed_atoms_per_nm2": 32.8, "net_bonds_missing_per_nm2": 9.8, "shortest_distances_A": {"bicrystal": {"Ru–Ru": 2.38}, "bulk": {"Ru–Ru": 2.64}}}, "structure_at_3.28_guests_per_nm2": {"guest's_place_among_the_atoms_between_counted_from_0": 18, "repeat_in_the_plane_A": [[4.2623, 0.0, 0.0], [0.0, 7.1544, 0.0]], "lower_crystal": {"fills_the_heights_below_A": 3.175, "vectors_A": [[4.2623, 0.0, 0.0], [0.0, 7.1544, 0.0], [0.0, -2.5551, 0.8851]], "atoms_A": [["Ru", 1.066, 1.726, 5.683], ["Ru", 3.197, 3.259, 5.978]]}, "atoms_between_A": [["Ru", 3.197, 3.763, 3.316], ["Ru", 1.066, 6.833, 3.909], ["Ru", 3.197, 1.215, 4.218], ["Ru", 1.066, 4.271, 4.79], ["Ru", 3.197, 5.81, 5.072], ["Ru", 1.066, 1.717, 5.714], ["Ru", 3.197, 3.26, 5.991], ["Ru", 1.066, 6.329, 6.526], ["Ru", 3.197, 0.689, 6.906], ["Ru", 1.065, 3.782, 7.463], ["Ru", 3.197, 5.328, 7.683], ["Ru", 1.066, 1.209, 8.378], ["Ru", 3.197, 2.711, 8.631], ["Ru", 1.066, 5.876, 9.139], ["Ru", 3.197, 0.223, 9.63], ["Ru", 1.066, 3.153, 10.105], ["Ru", 3.197, 4.753, 10.225], ["Ru", 1.065, 0.749, 11.427], ["Si", 1.066, 5.415, 11.422], ["Ru", 3.197, 2.256, 11.425], ["Ru", 3.197, 4.759, 12.619], ["Ru", 1.066, 3.159, 12.74], ["Ru", 3.197, 0.227, 13.221], ["Ru", 1.066, 5.881, 13.704], ["Ru", 3.197, 2.719, 14.212], ["Ru", 1.065, 1.216, 14.463], ["Ru", 3.197, 5.332, 15.159], ["Ru", 1.066, 3.785, 15.382], ["Ru", 3.197, 0.694, 15.938], ["Ru", 1.065, 6.333, 16.321], ["Ru", 3.197, 3.267, 16.858], ["Ru", 1.066, 1.722, 17.132], ["Ru", 3.197, 5.819, 17.778], ["Ru", 1.065, 4.282, 18.053], ["Ru", 3.197, 1.222, 18.625], ["Ru", 1.065, 6.844, 18.938], ["Ru", 3.197, 3.77, 19.52], ["Ru", 1.065, 2.238, 19.815], ["Ru", 3.197, 6.332, 20.409], ["Ru", 1.065, 4.794, 20.7], ["Ru", 3.197, 1.728, 21.296]], "upper_crystal": {"fills_the_heights_above_A": 21.441, "vectors_A": [[-4.2623, 0.0, 0.0], [0.0, -7.1544, 0.0], [0.0, 2.5551, 0.8851]], "atoms_A": [["Ru", 3.197, 5.821, 17.753], ["Ru", 1.065, 4.288, 18.048]]}}, "run_times": ["r²SCAN relaxation between two leads, in our DFT code (73 atoms): 12 s on one H200.", "r²SCAN relaxation of a bicrystal and its third vector, in our DFT code (108 atoms): 193 s on 32 vCPUs (AMD EPYC).", "r²SCAN relaxation of a bicrystal and its third vector, in our DFT code (108 atoms): 14 s on one H200.", "r²SCAN relaxation between two leads, in our DFT code (146 atoms): 21 s on one H100.", "r²SCAN transmission in our DFT code (218 atoms): 309 s on one H100.", "PBEsol transmission in our DFT code (218 atoms): 265 s on one H100.", "LAK transmission in our DFT code (218 atoms): 326 s on one H100.", "r²SCAN transmission in our DFT code, 2 runs (109 atoms): 1,164 to 7,611 s each on 32 vCPUs (Intel Xeon).", "PBEsol transmission in our DFT code, 2 runs (109 atoms): 1,086 to 3,491 s each on 32 vCPUs (AMD EPYC, Intel Xeon).", "LAK transmission in our DFT code, 2 runs (109 atoms): 3,828 to 7,087 s each on 32 vCPUs (Intel Xeon).", "r²SCAN relaxation of a bicrystal and its third vector, in our DFT code, 2 runs (54 atoms): 72 to 110 s each on 16 vCPUs (AMD EPYC).", "r²SCAN relaxation between two leads, in our DFT code (73 atoms): 97 s on 32 vCPUs (AMD EPYC)."]}